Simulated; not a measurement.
{"formula": "MoS2", "space_group": "R3m", "property": "a dopant's or impurity's charge states, levels and formation energy", "of": {"defect": "Sn on S's site", "site": ["S", "3a", 0, 0, 0.417]}, "series": ["Guests on S's site in MoS2 (R3m)", "Sn on S's site in different crystals"], "results": {"r²SCAN+rVV10": {"method": {"name": "r²SCAN+rVV10 supercell at one k-point, searched from several starting structures in PBEsol, corrected for its size, and set against HSE06's band edges, with the energies of the states that are stable or nearly so from a larger supercell of 96 atoms at four k-points", "program": "VASP 6.6.1 for the supercells and the alignment of the band edges, and our DFT code for the host's permittivities, gap in HSE06 and competing phases, with our own scripts for the search, the relaxations and the size correction", "known_error": "As it's run here, against 16 measured levels of s and p elements on a site (12 in Si or Ge), this method was 0.09 eV off on average, or 7% of the gap (34% at worst), where guessing mid-gap is 31% off. That passed our mark. It gave no value for 2 more. The tests of the method as it's run here weren't blind: the calculation, and our rules for which values count, were refined after results on those cases had been seen, though nothing was fitted to them. Formation energies were checked only for 8 interstitial 3d metals in Si, and were 0.43 eV (16%) from measured ones on average, and mostly too low.", "formation_energies": "They are VASP's, all lowered by 0.01 eV, which is our DFT code's difference from it on single points at a charge of −1, each with its own elements. That is because VASP's PAW files here are lighter."}, "values": {"host_band_gap_in_HSE06_eV": 1.43, "stable_charges": [1, 0, -1, -2], "transition_levels": [{"charges": "+1/0", "above_valence_band_eV": 0.08, "below_conduction_band_eV": 1.35}, {"charges": "0/-1", "above_valence_band_eV": 0.58, "below_conduction_band_eV": 0.85}, {"charges": "-1/-2", "above_valence_band_eV": 0.91, "below_conduction_band_eV": 0.52}], "formation_energy_with_fermi_level_at_valence_band_top_eV": {"+2": 1.89, "+1": 1.59, "0": 1.67, "-1": 2.25, "-2": 3.15}, "formation_energy_with_fermi_level_in_mid_gap_eV": 1.53, "growth_for_these_energies": {"favours_the_defect": "most", "chemical_potentials_from_elements_at_0_K_eV": {"Sn": 0.0, "S": -1.49}, "in_equilibrium_with": ["elemental Mo", "elemental Sn"]}, "unpaired_electrons": {"+1": null, "0": null, "-1": 1, "-2": 0}}, "bader_charges": {"method": "Bader's partition of r²SCAN+rVV10's density in our DFT code, on VASP's structures and spins, in units of e. They are usually much smaller than formal charges.", "by_the_cell's_charge": {"+1": {"guest": 0.78, "atom_that_it_replaces": -0.66, "nearest_neighbours": [{"element": "Mo", "count": 3, "mean_charge": 1.14, "in_the_perfect_crystal": 1.33}, {"element": "S", "count": 9, "mean_charge": -0.71, "in_the_perfect_crystal": -0.66}]}, "0": {"guest": 0.64, "atom_that_it_replaces": -0.66, "nearest_neighbours": [{"element": "Mo", "count": 3, "mean_charge": 1.11, "in_the_perfect_crystal": 1.33}, {"element": "S", "count": 9, "mean_charge": -0.72, "in_the_perfect_crystal": -0.66}]}, "−1": {"guest": 0.47, "atom_that_it_replaces": -0.66, "nearest_neighbours": [{"element": "Mo", "count": 3, "mean_charge": 1.08, "in_the_perfect_crystal": 1.33}, {"element": "S", "count": 9, "mean_charge": -0.72, "in_the_perfect_crystal": -0.66}]}, "−2": {"guest": 0.39, "atom_that_it_replaces": -0.66, "nearest_neighbours": [{"element": "Mo", "count": 3, "mean_charge": 1.04, "in_the_perfect_crystal": 1.33}, {"element": "S", "count": 9, "mean_charge": -0.74, "in_the_perfect_crystal": -0.66}]}}}, "second_code": {"method": "Our DFT code repeated the stable states in r²SCAN+rVV10 as single points on VASP's structures and spins, with its own PAW files and its own energies of the elements. It then searched each for a lower electronic state, with the spin free and the atoms held. The structures, the band edges, any change in a larger supercell and any hydrogen-like estimate are taken from the first calculation, so those aren't checked.", "levels_above_valence_band": {"(+1/0)": {"VASP_eV": 0.08, "dft_eV": 0.08, "difference_as_percent_of_the_gap": 0.1}, "(0/−1)": {"VASP_eV": 0.58, "dft_eV": 0.57, "difference_as_percent_of_the_gap": -0.4}, "(−1/−2)": {"VASP_eV": 0.91, "dft_eV": 0.89, "difference_as_percent_of_the_gap": -1.2}}, "formation_energy_from_the_elements_in_mid_gap": {"VASP_eV": 3.03, "dft_eV": 3.02, "difference_as_percent": -0.4}, "search_by_charge": {"+1": "It found no state more than 0.05 eV lower.", "0": "It found no state more than 0.05 eV lower.", "−1": "It found no state more than 0.05 eV lower.", "−2": "It found no state more than 0.05 eV lower."}}, "g0w0": {"method": "Our DFT code ran G₀W₀ from r²SCAN, without spin–orbit coupling, on the host's own cell, with a k-mesh of 9×9×4, and on the defect's closed shells, with the supercell's 48 sites and one k-point. A closed shell's quasiparticle gives the level with the atoms held, and our own code corrects that for the cell's size, taking its charge as a point. It also adds the change that treating the layers as dielectric slabs makes to r²SCAN+rVV10's level in that cell. VASP's energy of the relaxation that follows is added where an electron leaves, and subtracted where one arrives. A level that takes several electrons at once is the mean of its steps. These levels weren't converged in the cell's size or checked against measurements, and a d or f level can depend strongly on the functional from which G₀W₀ starts.", "host's_gap_eV": 1.37, "levels": {"(−1/−2)": {"r²SCAN+rVV10's_level_as_percent_of_HSE06's_gap": 63, "G₀W₀'s_level_above_its_valence_band_eV": 0.93, "as_percent_of_its_gap": 68, "steps": [{"from_charge": -2, "to_charge": -1, "G₀W₀'s_level_with_the_atoms_held_eV": 0.96, "r²SCAN+rVV10's_relaxation_energy_eV": 0.03, "change_in_a_larger_supercell_eV": -0.06}]}}}}, "HSE06": {"method": {"name": "HSE06 supercell at one k-point, with the atoms relaxed from where r²SCAN+rVV10 left them after a search in PBEsol, and corrected for its size, with r²SCAN+rVV10's changes of energy in a larger supercell of 96 atoms at four k-points", "program": "Our DFT code, after the semilocal runs in VASP 6.6.1, with our own scripts for the search, the relaxations and the size correction", "known_error": "As it's run here, against 18 measured levels of s and p elements on a site (13 in Si or Ge), this method was 0.08 eV off on average, or 9% of the gap (36% at worst), and mostly too high, where guessing mid-gap is 32% off. That passed our mark. The tests of the method as it's run here weren't blind: the calculation, and our rules for which values count, were refined after results on those cases had been seen, though nothing was fitted to them."}, "values": {"host_band_gap_eV": 1.3, "stable_charges": [0, -1, -2], "transition_levels": [{"charges": "0/-1", "above_valence_band_eV": 0.46, "below_conduction_band_eV": 0.83}, {"charges": "-1/-2", "above_valence_band_eV": 0.78, "below_conduction_band_eV": 0.52}], "capture_of_a_carrier": {"charge_before": -2, "captures": "hole", "zero_phonon_line_eV": 0.78, "relaxation_energy_eV": 0.03, "mean_phonon_energy_meV": null, "huang_rhys_factor": null, "classical_barrier_to_nonradiative_capture_eV": null, "emission_peak_if_radiative_eV": 0.74, "emission_width_at_300_K_eV": 0.09}}}, "DD-RSH-CAM": {"method": {"name": "DD-RSH-CAM supercell at one k-point, with the atoms relaxed from where r²SCAN+rVV10 left them after a search in PBEsol, and corrected for its size, with r²SCAN+rVV10's changes of energy in a larger supercell of 96 atoms at four k-points", "program": "Our DFT code, after the semilocal runs in VASP 6.6.1, with our own scripts for the search, the relaxations and the size correction", "known_error": "As it's run here, against 16 measured levels of s and p elements on a site (13 in Si or Ge), this method was 0.10 eV off on average, or 10% of the gap (42% at worst), and mostly too high, where guessing mid-gap is 31% off. That passed our mark. It gave no value for 2 more. The tests of the method as it's run here weren't blind: the calculation, and our rules for which values count, were refined after results on those cases had been seen, though nothing was fitted to them."}, "values": {"host_band_gap_eV": 1.32, "stable_charges": [0, -1, -2], "transition_levels": [{"charges": "0/-1", "above_valence_band_eV": 0.5, "below_conduction_band_eV": 0.82}, {"charges": "-1/-2", "above_valence_band_eV": 0.77, "below_conduction_band_eV": 0.55}], "capture_of_a_carrier": {"charge_before": -2, "captures": "hole", "zero_phonon_line_eV": 0.77, "relaxation_energy_eV": 0.02, "mean_phonon_energy_meV": null, "huang_rhys_factor": null, "classical_barrier_to_nonradiative_capture_eV": null, "emission_peak_if_radiative_eV": 0.75, "emission_width_at_300_K_eV": 0.07}}}}, "formation_energy_from_the_elements_in_mid_gap": {"about": "The guest comes from its element at 0 K, and any atom that it replaces returns to its own, so no compound limits their chemical potentials. The Fermi level is in the middle of HSE06's gap, and each method has its own lowest charge there. The elements have r²SCAN's structures and magnetic orders in each method, but for weak moments and moves worth under 0.05 eV, and any change that r²SCAN found in a larger supercell is added in each. Unless it's noted otherwise, the r²SCAN and rev-vdW-DF2 values are VASP's, shifted by our DFT code's difference from it on single points in r²SCAN. The HSE06 value comes from the same code and supercells as its levels, with no dispersion forces. The rev-vdW-DF2 value comes from single points in VASP on r²SCAN's structures and spins, at each charge within 0.5 eV of the lowest in r²SCAN. HSE06's and rev-vdW-DF2's formation energies haven't been checked against measurements.", "r²SCAN+rVV10": {"program": "VASP, shifted towards our DFT code", "charge": -1, "energy_eV": 3.02}, "HSE06": {"program": "our DFT code", "charge": -1, "energy_eV": 2.99, "by_charge_with_fermi_level_at_valence_band_top_eV": {"0": 3.18, "−1": 3.64, "−2": 4.42}}, "rev-vdW-DF2": {"program": "VASP, shifted towards our DFT code", "charge": -1, "energy_eV": 2.78}, "agreement": {"on_the_sign": "they agree", "spread_eV": 0.24, "spread_as_percent_of_the_mean_size": 8}}, "explaining_quantities": {"about": "These are for the first supercell, and the charges that came out stable, except those whose energy is only an estimate. Each functional relaxes from the last one's structure, and stops once it's predicted to gain under 8 meV more (16 in r²SCAN, after its first step), so distances may be a few hundredths of an Å off its own minimum, or still the last one's. One k-point can split bonds that should be equal, by as much as 6% for a soft centre in a narrow gap, and so a splitting of that size doesn't show a real distortion. A guest's move off its site may be false too. Orbitals are Kohn–Sham ones at the supercell's one k-point, which misses the band edges, and count from that functional's own valence-band top with no correction for the cell's charge, so they aren't transition levels. The nearest atoms needn't all be bonded.", "host_band_edges_on_r²SCAN+rVV10's_structure_with_the_mean_potentials_aligned": {"r²SCAN+rVV10": {"valence_band_top_eV": 0.0, "conduction_band_bottom_eV": 1.03}, "HSE06": {"valence_band_top_eV": -0.29, "conduction_band_bottom_eV": 1.14}}, "host_static_permittivity_in_r²SCAN_principal_values": [5.9, 14.9, 14.9], "r²SCAN+rVV10": {"moments_and_shares": "within VASP's atomic spheres", "nearest_atoms_of_the_replaced_atom_Å": {"Mo": [2.4, 2.4, 2.4]}, "by_charge": {"+1": {"is_settled": false, "no_atom_moved_in_this_functional": true, "nearest_atoms_Å": {"S": [2.95, 2.95, 3.0, 3.16, 3.17, 3.22, 3.23, 3.24, 3.24], "Mo": [3.0, 3.0, 3.06]}, "guest_off_its_site_Å": 0.78, "largest_move_of_a_host_atom_Å": 0.1, "the_cell's_moment_μB": 1, "moment_on_the_guest_μB": 0.11, "highest_filled_orbital": {"eV": -0.38, "percent_on_the_guest": 14}, "lowest_empty_orbital": {"eV": 0.14, "percent_on_the_guest": 10}}, "0": {"is_settled": false, "no_atom_moved_in_this_functional": true, "nearest_atoms_Å": {"Mo": [2.93, 2.93, 2.95], "S": [3.03, 3.03, 3.03, 3.2, 3.2, 3.21, 3.22, 3.23, 3.23]}, "guest_off_its_site_Å": 0.69, "largest_move_of_a_host_atom_Å": 0.07, "the_cell's_moment_μB": 2, "moment_on_the_guest_μB": 0.19, "highest_filled_orbital": {"eV": -0.14, "percent_on_the_guest": 20}, "lowest_empty_orbital": {"eV": 0.3, "percent_on_the_guest": 14}}, "-1": {"no_atom_moved_in_this_functional": true, "nearest_atoms_Å": {"Mo": [2.81, 2.81, 2.84], "S": [3.12, 3.12, 3.12, 3.21, 3.21, 3.22, 3.22, 3.23, 3.23]}, "guest_off_its_site_Å": 0.55, "largest_move_of_a_host_atom_Å": 0.07, "the_cell's_moment_μB": 1, "moment_on_the_guest_μB": 0.17, "highest_filled_orbital": {"eV": -0.03, "percent_on_the_guest": 16}, "lowest_empty_orbital": {"eV": 0.27, "percent_on_the_guest": 19}}, "-2": {"no_atom_moved_in_this_functional": true, "nearest_atoms_Å": {"Mo": [2.82, 2.82, 2.83], "S": [3.12, 3.13, 3.13, 3.21, 3.21, 3.21, 3.21, 3.22, 3.22]}, "guest_off_its_site_Å": 0.55, "largest_move_of_a_host_atom_Å": 0.07, "the_cell's_moment_μB": 0, "highest_filled_orbital": {"eV": 0.21, "percent_on_the_guest": 20}, "lowest_empty_orbital": {"eV": 1.15, "percent_on_the_guest": 0}}}}, "HSE06": {"moments_and_shares": "Hirshfeld's and Voronoi's, in our DFT code", "nearest_atoms_of_the_replaced_atom_Å": {"Mo": [2.39, 2.39, 2.39]}, "by_charge": {"0": {"nearest_atoms_Å": {"Mo": [2.95, 2.95, 2.95], "S": [3.05, 3.06, 3.06, 3.2, 3.2, 3.22, 3.22, 3.23, 3.23]}, "guest_off_its_site_Å": 0.7, "largest_move_of_a_host_atom_Å": 0.08, "the_cell's_moment_μB": 2, "moment_on_the_guest_μB": 0.24, "highest_filled_orbital": {"eV": -0.17, "percent_on_the_guest": 22}, "lowest_empty_orbital": {"eV": 0.71, "percent_on_the_guest": 16}}, "-1": {"nearest_atoms_Å": {"Mo": [2.77, 2.77, 2.79], "S": [3.19, 3.19, 3.21, 3.21, 3.21, 3.23, 3.23, 3.23, 3.23]}, "guest_off_its_site_Å": 0.5, "largest_move_of_a_host_atom_Å": 0.08, "the_cell's_moment_μB": 1, "moment_on_the_guest_μB": 0.29, "highest_filled_orbital": {"eV": -0.14, "percent_on_the_guest": 20}, "lowest_empty_orbital": {"eV": 0.64, "percent_on_the_guest": 26}}, "-2": {"nearest_atoms_Å": {"Mo": [2.81, 2.81, 2.81], "S": [3.18, 3.18, 3.18, 3.21, 3.21, 3.21, 3.21, 3.22, 3.22]}, "guest_off_its_site_Å": 0.53, "largest_move_of_a_host_atom_Å": 0.06, "the_cell's_moment_μB": 0, "highest_filled_orbital": {"eV": 0.17, "percent_on_the_guest": 24}, "lowest_empty_orbital": {"eV": 1.6, "percent_on_the_guest": 1}}}}, "DD-RSH-CAM": {"moments_and_shares": "Hirshfeld's and Voronoi's, in our DFT code", "nearest_atoms_of_the_replaced_atom_Å": {"Mo": [2.39, 2.39, 2.39]}, "by_charge": {"0": {"nearest_atoms_Å": {"Mo": [2.95, 2.95, 2.96], "S": [3.05, 3.06, 3.06, 3.2, 3.2, 3.22, 3.22, 3.23, 3.23]}, "guest_off_its_site_Å": 0.7, "largest_move_of_a_host_atom_Å": 0.08, "the_cell's_moment_μB": 2, "moment_on_the_guest_μB": 0.23, "highest_filled_orbital": {"eV": -0.15, "percent_on_the_guest": 22}, "lowest_empty_orbital": {"eV": 0.73, "percent_on_the_guest": 16}}, "-1": {"no_atom_moved_in_this_functional": true, "nearest_atoms_Å": {"Mo": [2.8, 2.8, 2.83], "S": [3.15, 3.15, 3.15, 3.21, 3.21, 3.22, 3.22, 3.23, 3.23]}, "guest_off_its_site_Å": 0.55, "largest_move_of_a_host_atom_Å": 0.07, "the_cell's_moment_μB": 1, "moment_on_the_guest_μB": 0.2, "highest_filled_orbital": {"eV": -0.05, "percent_on_the_guest": 20}, "lowest_empty_orbital": {"eV": 0.63, "percent_on_the_guest": 21}}, "-2": {"nearest_atoms_Å": {"Mo": [2.82, 2.82, 2.82], "S": [3.17, 3.17, 3.17, 3.21, 3.21, 3.21, 3.21, 3.22, 3.22]}, "guest_off_its_site_Å": 0.54, "largest_move_of_a_host_atom_Å": 0.06, "the_cell's_moment_μB": 0, "highest_filled_orbital": {"eV": 0.18, "percent_on_the_guest": 23}, "lowest_empty_orbital": {"eV": 1.6, "percent_on_the_guest": 1}}}}}, "structure": {"host": {"relaxed_in": "r²SCAN+rVV10", "relaxed_by": "our DFT code", "cell": {"a": 3.175, "c": 18.585}, "sites": [["Mo", "3a", 0, 0, 0], ["S", "3a", 0, 0, 0.2497], ["S", "3a", 0, 0, 0.417]], "starting_structure": "a measured one from the Crystallography Open Database"}, "defect_in_r²SCAN+rVV10": {"supercell_vectors_Å": [[6.351, -3.667, -6.195], [0.0, 7.333, -6.195], [6.351, 3.667, 6.195]], "the_16_nearest_atoms_from_the_guest_by_charge_Å": {"+1, not settled": [["S", 1.61, 0.87, 2.32], ["S", -1.61, 0.87, 2.32], ["Mo", 1.59, 0.84, -2.39], ["Mo", -1.59, 0.85, -2.39], ["S", 0.0, -1.88, 2.34], ["Mo", 0.01, -1.86, -2.44], ["S", 1.55, 2.64, -0.78], ["S", -1.56, 2.65, -0.78], ["S", -1.55, -2.7, -0.81], ["S", 1.56, -2.71, -0.8], ["S", -3.14, -0.05, -0.78], ["S", 3.14, -0.05, -0.78], ["S", 0.0, -0.03, -3.94], ["Mo", 0.0, 1.8, 3.85], ["Mo", 0.0, 3.6, -2.31], ["Mo", -1.59, -0.96, 3.87]], "0, not settled": [["Mo", -1.58, 0.94, -2.28], ["Mo", 1.58, 0.94, -2.28], ["Mo", 0.0, -1.84, -2.31], ["S", 0.0, -1.83, 2.41], ["S", 1.6, 0.93, 2.4], ["S", -1.6, 0.93, 2.4], ["S", -1.57, -2.7, -0.7], ["S", 1.57, -2.7, -0.7], ["S", 3.14, 0.01, -0.69], ["S", -3.14, 0.01, -0.69], ["S", 1.56, 2.74, -0.68], ["S", -1.57, 2.74, -0.68], ["S", 0.0, 0.02, -3.8], ["Mo", -3.16, -1.81, -2.24], ["Mo", 3.16, -1.81, -2.24], ["Mo", 0.0, 3.67, -2.22]], "-1": [["Mo", -1.63, 0.92, -2.1], ["Mo", 1.63, 0.92, -2.1], ["Mo", 0.0, -1.88, -2.13], ["S", -1.59, 0.91, 2.52], ["S", 1.59, 0.9, 2.52], ["S", 0.0, -1.84, 2.53], ["S", 1.58, 2.74, -0.53], ["S", -1.58, 2.74, -0.53], ["S", 1.59, -2.74, -0.55], ["S", -1.59, -2.74, -0.55], ["S", 3.18, -0.01, -0.53], ["S", -3.18, -0.01, -0.53], ["S", 0.0, 0.0, -3.59], ["Mo", 0.0, 3.67, -2.08], ["Mo", -3.18, -1.84, -2.1], ["Mo", 3.18, -1.84, -2.1]], "-2": [["Mo", 0.0, -1.87, -2.12], ["Mo", -1.62, 0.94, -2.11], ["Mo", 1.62, 0.94, -2.11], ["S", 0.0, -1.84, 2.52], ["S", -1.59, 0.92, 2.53], ["S", 1.6, 0.92, 2.53], ["S", -3.16, 0.01, -0.54], ["S", -1.58, -2.74, -0.54], ["S", 3.17, 0.0, -0.54], ["S", 1.58, -2.74, -0.54], ["S", -1.58, 2.75, -0.54], ["S", 1.59, 2.75, -0.53], ["S", 0.0, 0.0, -3.59], ["Mo", -3.17, -1.84, -2.08], ["Mo", 3.18, -1.84, -2.08], ["Mo", 0.0, 3.69, -2.08]]}}}, "notes": {"on all the methods": ["Charges from +4 to −2 were calculated, in a supercell of 48 atoms whose images lie 9.6 Å apart. There, at one mean-value k-point, away from Γ, VASP relaxed 68 defect structures with PBEsol, and then, with r²SCAN+rVV10, the best at each charge that the defect held. A relaxation stops, often at its first step in the second functional, once it is predicted to gain under 4 meV more in the first or 8 meV in the second (16 after its first step), and that gain is counted. One that runs out of steps may have up to 50 meV left. The size correction (after Kumagai and Oba) uses a static permittivity of 5.9 to 14.9 by axis. That correction takes the crystal as uniform, and served for the search's comparisons of sites, structures and spins in PBEsol and r²SCAN+rVV10, and for relaxation energies. For the formation energies and levels it was then replaced, in each functional and supercell, by a like correction for a Gaussian charge in a stack of dielectric slabs, one for each layer, with 0.7 Å of vacuum between them and the same overall permittivities. That includes a dipole across the nearest gap between layers, whose size was matched to the far atoms' potentials. None of the tests against measurements used the slabs. Of the structures in PBEsol, 20 began from random distortions on the reported site, at charges of +2, +1, 0, −1 and −2. Where PBEsol left other forms near the best there, the lowest few were relaxed in r²SCAN+rVV10 too. That stage found no clearly lower state that is counted. Each of two sites of S had its own search through the charges. The numbers here are for the site S2, on which the defect costs least in r²SCAN+rVV10, to within 0.05 eV, at a charge of 0.", "The levels on the other site are only for information, and are from r²SCAN+rVV10's energies in the first supercell, counted from HSE06's valence-band top. On S1 it costs 0.07 eV more in mid-gap, and has (+1/0) at 0.20 eV; (0/−1) at 0.51 eV; (−1/−2) at 0.97 eV.", "Only the nearest neighbours are listed, so longer bonds may be left out.", "An element's sites are numbered in the order in which the structure lists them.", "Every value leaves out spin–orbit coupling, which in r²SCAN+rVV10 narrows the host's gap by 0.03 eV (3%).", "The host was relaxed with its symmetry kept. On a coarser k-mesh that both codes took, VASP's gap with the supercell's PAW files differs from our DFT code's in HSE06 by +0.014 eV (+1.0%), and in DD-RSH-CAM by +0.005 eV (+0.4%).", "DD-RSH-CAM's share of exact exchange comes from the electronic permittivity in r²SCAN, and wasn't made self-consistent. Fitted to the screening in the random-phase approximation on r²SCAN's bands, its inverse range is 1.39 Å⁻¹.", "The search can still miss a lower structure. In 91 settled defects of a random sample, twelve further random starting structures at each charge that they held lowered the least energy at some Fermi level by over 0.1 eV in 11, in r²SCAN's first supercell. The median of those falls was 0.4 eV (17% of the gap), and the largest 1.9 eV. Counting unstable charges too, 27 of 424 states fell by over 0.1 eV. This record's values include no such further random structures.", "To scale any error here, 0.1 eV is 7% of this crystal's gap in HSE06. The tests and other runs of ours that the methods' notes cite mostly used earlier builds of the programs."], "on r²SCAN+rVV10": ["Aligned by the mean electrostatic potential, HSE06's valence-band top lies 0.29 eV below r²SCAN+rVV10's, and its conduction-band bottom 0.11 eV above r²SCAN+rVV10's, whose gap is 1.03 eV with the supercell's settings. Unless it is said below, a deep level stays put while those edges move, so its depth changes by that edge's shift.", "With r²SCAN+rVV10, VASP also relaxed the states that are stable or nearly so in a larger supercell, of 96 atoms whose images lie 12.7 Å apart, and corrected them likewise. That changed their energies by +0.06 eV at +2, +0.05 eV at +1, +0.04 eV at 0, 0.00 eV at −1 and −0.05 eV at −2. In that cell they and the perfect crystal were last relaxed with four k-points in place of one, which by itself changed their energies by up to 0.07 eV. The results include those changes, while the structures and the relaxation that follows a capture are the first cell's. Any other charge takes the change of the nearest one that was repeated. Counting from the valence-band top, the first cell alone gave (+1/0) at 0.10 eV; (0/−1) at 0.61 eV; (−1/−2) at 0.96 eV.", "At a charge of −2, it has 3 Mo at 2.83 Å and 9 S at 3.12 to 3.22 Å, where S had 3 Mo at 2.40 Å and 6 S at 3.18 Å, and lies 0.5 Å off the site. At a charge of −1, with one unpaired electron and 54% of the atoms' spin on two Mo and one Sn, it has 3 Mo at 2.81 to 2.84 Å and 9 S at 3.12 to 3.23 Å, where S had 3 Mo at 2.40 Å and 6 S at 3.18 Å, and lies 0.6 Å off the site. At a charge of 0, with two unpaired electrons and 82% of the atoms' spin on three Mo and one Sn, it has 3 Mo at 2.94 Å and 9 S at 3.03 to 3.23 Å, where S had 3 Mo at 2.40 Å and 6 S at 3.18 Å, and lies 0.7 Å off the site. At a charge of +1, with one unpaired electron and 75% of the atoms' spin on three Mo, it has 9 S at 2.95 to 3.24 Å and 3 Mo at 3.00 to 3.06 Å, where S had 3 Mo at 2.40 Å and 6 S at 3.18 Å, and lies 0.8 Å off the site.", "At a charge of 0 the defect can capture an electron from the conduction-band bottom, which frees 0.85 eV. The atoms then move, by 2.1 amu^½ Å in mass-weighted distance, and give 0.10 eV to phonons, so the emission peaks at 0.74 eV. By the forces that set off that motion, the phonons' mean energy is 25 meV, and so the Huang–Rhys factor is 4.0. That makes the band 0.12 eV wide at half its height in the cold, and 0.18 eV at 300 K. The two states' parabolas cross 1.4 eV up, which is the classical barrier to capture without light. Any error in HSE06's gap passes into these energies. Stiff modes rule the phonons' mean energy, so the Huang–Rhys factor is a lower bound. In our tests of an earlier version of this method in GaN, emission peaks were 0.15 to 0.9 eV too low, or 4 to 26% of its gap.", "Each layer's mean position in its plane was held, since in a supercell one defect can make whole layers slide, as it couldn't in a large crystal. The spin isn't settled, since in the first supercell, with three unpaired electrons the charge of +1 lies only about 0.05 eV higher than with one; and with no unpaired electrons the charge of 0 lies only about 0.14 eV higher than with two.", "These further numbers aren't settled. At a charge of −1 the search for a trapped hole found one that is bound by 0.83 eV, but only 20% of it lies on its leading atom. The distortion that traps the hole costs 0.03 eV, so that its light would peak at 0.57 eV.", "These numbers aren't settled, and are only for information. With the Fermi level at the valence-band top, the formation energy came out at 3.73 eV at a charge of +4.", "With the Fermi level at the valence-band top, the formation energy is 2.65 eV at a charge of +3. By these runs that charge is never stable, and in a larger cell the defect may not keep it.", "The supercell's shape and volume were held, and the strain around this Sn reaches its images, so the formation energies may be too high or too low.", "At a charge of +2, where it isn't stable, the last carriers may be the band's own, which only so small a cell holds near the defect. The level (+1/0) lies inside r²SCAN's own valence band, and would leave the gap if it moved with that edge to HSE06's. The level (+1/0) lies so near the valence-band top that the charge +1 may not be stable.", "The chemical potentials rest on energies at 0 K in r²SCAN+rVV10, by our DFT code, of the elements, the host and any competing phases, each relaxed within its symmetry and searched for lower magnetic states in small cells. Those phases were picked from lists of known and predicted crystals by earlier calculations and learned potentials' estimates, so one may have been missed. Unmeasured cells that seem to be only the host with a little of the guest weren't counted."], "on HSE06": ["Our DFT code then relaxed the perfect cell and ten of the defect's structures in HSE06, on the same lattice but without dispersion forces. The perfect cell's atoms moved by up to 0.02 Å, which gained 0.12 eV, and the defect's structures were given the same moves beforehand. The valence-band top and the gap of 1.30 eV are HSE06's by our DFT code for the crystal's own cell, whose atoms were relaxed likewise, but on a k-mesh and with its symmetry kept. That narrowed the gap by 0.13 eV.", "At each structure's end our DFT code searched for a lower electronic state, with the net spin free. The atoms were held in that search, so it can miss a state that is lower only once they have moved. For the states that count it found none more than 0.03 eV lower.", "With r²SCAN+rVV10, VASP also relaxed the states that are stable or nearly so in a larger supercell, of 96 atoms whose images lie 12.7 Å apart, and corrected them likewise. That changed their energies by +0.06 eV at +2, +0.05 eV at +1, +0.04 eV at 0, 0.00 eV at −1 and −0.05 eV at −2. In that cell they and the perfect crystal were last relaxed with four k-points in place of one, which by itself changed their energies by up to 0.07 eV. HSE06 wasn't run in that cell, and its energies at those charges are given the same changes. Any other charge takes the change of the nearest one that was repeated.", "As the Fermi level rises through the gap, the defect's charge goes from 0 to −1, then −2. (0/−1) lies 0.46 eV above the valence-band top and 0.83 eV below the conduction-band bottom. (−1/−2) lies 0.78 eV above the valence-band top and 0.52 eV below the conduction-band bottom. No positive state was found to be stable in the gap (though the crossing (+1/0) lies only 0.09 eV inside the valence band).", "Counting from the valence-band top, the study from r²SCAN+rVV10's energies, in HSE06's gap of 1.43 eV on r²SCAN's structure, has (+1/0) at 0.08 eV; (0/−1) at 0.58 eV; (−1/−2) at 0.90 eV.", "At a charge of −2, it has 3 Mo at 2.81 Å and 9 S at 3.18 to 3.22 Å, where S had 3 Mo at 2.39 Å and 6 S at 3.18 Å, and lies 0.5 Å off the site. At a charge of −1, with one unpaired electron and 40% of the atoms' spin on one Sn and one Mo, it has 3 Mo at 2.78 Å and 9 S at 3.19 to 3.23 Å, where S had 3 Mo at 2.39 Å and 6 S at 3.18 Å, and lies 0.5 Å off the site. At a charge of 0, with two unpaired electrons and 76% of the atoms' spin on three Mo and one Sn, it has 3 Mo at 2.95 Å and 9 S at 3.05 to 3.23 Å, where S had 3 Mo at 2.39 Å and 6 S at 3.18 Å, and lies 0.7 Å off the site.", "The defect's own relaxation in HSE06 gained 0.04 eV at +4, 0.02 eV at +3, 0.01 eV at +2, 0.01 eV at +1, 0.01 eV at 0, 0.02 eV at −1 and 0.01 eV at −2.", "At a charge of −2 the defect can capture a hole from the valence-band top, which frees 0.78 eV. The atoms then move, by 0.8 amu^½ Å in mass-weighted distance, and give 0.03 eV to phonons, so the emission peaks at 0.74 eV. They relax too little within the cell for the phonons' energy to be told from noise, but by a classical estimate the band is 0.09 eV wide at half its height at 300 K. As it came, that energy is 23 meV, for a Huang–Rhys factor of 1.4, which is only for information. The two states' parabolas cross 4.4 eV up, which is the classical barrier to capture without light. Any error in HSE06's gap passes into these energies. With so little relaxation the barrier can't be told from noise either. This hybrid's light, as it's calculated here, wasn't checked against measurement. This capture's relaxation rests on one k-point in the first supercell, and has no usable check on more. ", "Each layer's mean position in its plane was held, since in a supercell one defect can make whole layers slide, as it couldn't in a large crystal."], "on DD-RSH-CAM": ["Our DFT code then relaxed the perfect cell and ten of the defect's structures in DD-RSH-CAM, on the same lattice but without dispersion forces. The perfect cell's atoms moved by up to 0.02 Å, which gained 0.13 eV, and the defect's structures were given the same moves beforehand. The valence-band top and the gap of 1.32 eV are DD-RSH-CAM's by our DFT code for the crystal's own cell, whose atoms were relaxed likewise, but on a k-mesh and with its symmetry kept. That narrowed the gap by 0.13 eV. DD-RSH-CAM's share of exact exchange falls from 100% at short range to 8% at long range, which is the inverse of the crystal's electronic permittivity, and is half way between at 0.3 Å. Where a band edge is made of d levels whose shell isn't full, DD-RSH-CAM's gap can be far too wide: by 1 to 3 eV in the monoxides from MnO to NiO (Liu et al., 2020, J. Phys.: Condens. Matter 32, 015502). In our tests it is 0.7 eV too wide in TiO₂, whose shell is empty, and in LiCoO₂, whose cobalt has no moment, it is 6.5 eV where HSE06 gives 4.2.", "At each structure's end our DFT code searched for a lower electronic state, with the net spin free. The atoms were held in that search, so it can miss a state that is lower only once they have moved. For the states that count it found none more than 0.03 eV lower.", "With r²SCAN+rVV10, VASP also relaxed the states that are stable or nearly so in a larger supercell, of 96 atoms whose images lie 12.7 Å apart, and corrected them likewise. That changed their energies by +0.06 eV at +2, +0.05 eV at +1, +0.04 eV at 0, 0.00 eV at −1 and −0.05 eV at −2. In that cell they and the perfect crystal were last relaxed with four k-points in place of one, which by itself changed their energies by up to 0.07 eV. DD-RSH-CAM wasn't run in that cell, and its energies at those charges are given the same changes. Any other charge takes the change of the nearest one that was repeated.", "As the Fermi level rises through the gap, the defect's charge goes from 0 to −1, then −2. (0/−1) lies 0.50 eV above the valence-band top and 0.82 eV below the conduction-band bottom. (−1/−2) lies 0.77 eV above the valence-band top and 0.55 eV below the conduction-band bottom. No positive state was found to be stable in the gap (though the crossing (+1/0) lies only 0.06 eV inside the valence band).", "Counting from the valence-band top, the study from r²SCAN+rVV10's energies, in HSE06's gap of 1.4 eV, has (+1/0) at 0.08 eV; (0/−1) at 0.58 eV; (−1/−2) at 0.90 eV. That puts (+1/0) 1.35 eV, (0/−1) 0.85 eV and (−1/−2) 0.52 eV below HSE06's conduction-band bottom.", "At a charge of −2, it has 3 Mo at 2.82 Å and 9 S at 3.17 to 3.22 Å, where S had 3 Mo at 2.39 Å and 6 S at 3.18 Å, and lies 0.5 Å off the site. At a charge of −1, with one unpaired electron and 47% of the atoms' spin on one Mo and one Sn, it has 3 Mo at 2.80 to 2.83 Å and 9 S at 3.15 to 3.23 Å, where S had 3 Mo at 2.39 Å and 6 S at 3.18 Å, and lies 0.6 Å off the site. At a charge of 0, with two unpaired electrons and 76% of the atoms' spin on three Mo and one Sn, it has 3 Mo at 2.95 Å and 9 S at 3.05 to 3.23 Å, where S had 3 Mo at 2.39 Å and 6 S at 3.18 Å, and lies 0.7 Å off the site.", "The defect's own relaxation in DD-RSH-CAM gained 0.03 eV at +4, 0.02 eV at +3, 0.01 eV at +2, 0.01 eV at +1, 0.01 eV at 0, 0.00 eV at −1 and 0.01 eV at −2.", "At a charge of −2 the defect can capture a hole from the valence-band top, which frees 0.77 eV. The atoms then move, by 0.7 amu^½ Å in mass-weighted distance, and give 0.02 eV to phonons, so the emission peaks at 0.75 eV. They relax too little within the cell for the phonons' energy to be told from noise, but by a classical estimate the band is 0.07 eV wide at half its height at 300 K. As it came, that energy is 27 meV, for a Huang–Rhys factor of 0.7, which is only for information. The two states' parabolas cross 7.6 eV up, which is the classical barrier to capture without light. Any error in DD-RSH-CAM's gap passes into these energies. With so little relaxation the barrier can't be told from noise either. This hybrid's light, as it's calculated here, wasn't checked against measurement. This capture's relaxation rests on one k-point in the first supercell, and has no usable check on more. ", "Each layer's mean position in its plane was held, since in a supercell one defect can make whole layers slide, as it couldn't in a large crystal."]}, "run_times": ["HSE06 single point, with a search for lower states, in our DFT code (48 atoms): 139 s on 8 vCPUs (AMD EPYC).", "HSE06 relaxation, with a search for lower states, in our DFT code, 11 runs (48 atoms): 68 to 987 s each on 8 vCPUs (AMD EPYC, Intel Xeon).", "HSE06 band edges of the host in our DFT code (3 atoms): 7 s on 16 vCPUs (AMD EPYC).", "HSE06 relaxation of the host's own cell in our DFT code (3 atoms): 12 s on 8 vCPUs (AMD EPYC).", "HSE06 band edges of the host in our DFT code (3 atoms): 26 s on 8 vCPUs (Intel Xeon).", "DD-RSH-CAM single point, with a search for lower states, in our DFT code (48 atoms): 165 s on 8 vCPUs (AMD EPYC).", "DD-RSH-CAM relaxation, with a search for lower states, in our DFT code, 11 runs (48 atoms): 103 to 1,180 s each on 8 vCPUs (AMD EPYC, Intel Xeon).", "DD-RSH-CAM band edges of the host in our DFT code (3 atoms): 7 s on 16 vCPUs (AMD EPYC).", "DD-RSH-CAM relaxation of the host's own cell in our DFT code (3 atoms): 15 s on 8 vCPUs (Intel Xeon).", "DD-RSH-CAM band edges of the host in our DFT code (3 atoms): 17 s on 8 vCPUs (Intel Xeon).", "HSE06 single point, with a search for lower states, in our DFT code (48 atoms): 18 s on one H100.", "DD-RSH-CAM single point, with a search for lower states, in our DFT code (48 atoms): 23 s on one H100.", "HSE06 single point of a reference in our DFT code, 2 runs (2 to 32 atoms): 12 to 44 s each on 8 vCPUs (AMD EPYC).", "r²SCAN+rVV10 single point, with a search for lower states, in our DFT code, 5 runs (48 atoms): 67 to 203 s each on 8 vCPUs (AMD EPYC, Intel Xeon).", "r²SCAN+rVV10 single point of a reference in our DFT code, 2 runs (2 to 32 atoms): 5 to 9 s each on 8 vCPUs (Intel Xeon).", "G₀W₀ of the host in our DFT code (3 atoms): 116 s on 16 vCPUs (Intel Xeon).", "G₀W₀ of a doped supercell in our DFT code (48 atoms): 57 s on 16 vCPUs (Intel Xeon)."]}